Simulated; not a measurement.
{"material": "CuPd(110) on GaPO₄(01−12) (berlinite structure)", "family": "metal films on oxides and halides", "design": {"metal": "CuPd(110)", "substrate": "GaPO4(01-12)"}, "interface": "CuPd(110) on GaPO₄(01−12) (berlinite structure)", "metal_structure": "caesium chloride", "model": "A clean film on a clean face, at 0 K. It is strained to a common cell with at least six of its atoms to a layer, and never to a smaller one or a multiple of that, even where the two lattices match, so it usually meets the face at many different sites. The work of adhesion is the work to part them, or twice the metal's surface energy if that is less. The contact angle follows from it by the Young–Dupré equation.", "method": "r²SCAN+rVV10 with PAW at 450 eV, in the DFT code. The learned potential PET-MAD searched for the face's reconstruction and the film's placing, and DFT relaxed the lowest that it found, with the ceramic's lower half held and the film's outer layers rigid. There is no dipole correction. Each material's crystal and surface energy, and an insulator's band edges, were calculated once beforehand, and aren't among this design's timed runs.", "check_against_measurements": {"summary": "The work of adhesion was compared with published wetting, mostly read at second hand (Harding 1970, Ogino 1973, Li 1992, Gladkikh 2015, and others). Nearly all is of liquid drops, whose works were divided by 0.78, the median ratio of the liquids' measured tensions to the calculated surface energies. On 46 pairs, changes were 0.73 J/m² off, against 0.84 for predicting none, but changes of substrate alone were no better than predicting none, and Fe, Co and Ni on silica came out about 1 J/m² too low. So the least change is supported only for a change of metal. A single contact angle, fitted to all pairs, does better, at 0.60. Pairs that reacted in the laboratory were left out, though some are allowed here, such as Ti on MgO. The angle was not scored, and the height and the barrier are unchecked. Three pairs that were found later, on Y₂O₃ and BaTiO₃, were missed by 0.4 to 0.6 J/m², and leave those figures nearly as they are. Only 16 of the listed crystals were compared, so the rest are unchecked, as are films of Sb, Bi and compounds.", "properties": {"work of adhesion": {"bar": "missed, with an error in a change of 0.73 J/m² where at most 0.45 was allowed, and 73% of signs right where 80% were needed", "least_change_taken_as_resolved": "0.8 J/m²"}}, "failed": {"a work of adhesion's change between two substrates": "an error in a change of 0.68 J/m², against a bar of 0.45 and 0.60 for predicting no change"}}, "known_limit": "The work to part is the strained film's, while the metal's surface energy is the unstrained one. The contact angle, the cap on the work of adhesion and any interface energy therefore mix the two, and may be biased where the strain changes the film's area by over 5%, as it does in this cell. The size of that bias wasn't calculated.", "warnings": ["The film is perfectly ordered, and none of its elements is let gather at a face. Its contact angle is only formal."], "work_of_adhesion_J_per_m2": 0.89, "work_to_part_J_per_m2": 0.89, "work_to_part_before_sides_relax_J_per_m2": 1.68, "work_to_part_by_PET_MAD_J_per_m2": 0.65, "given_back_as_sides_relax_J_per_m2": {"film": 0.05, "ceramic": 0.75}, "contact_angle_degrees": 123, "metal_surface_energy_J_per_m2": 1.95, "ceramic_surface_energy_mean_of_both_faces_J_per_m2": 1.03, "first_layer_above_highest_ceramic_atom_angstrom": 2.0, "first_layer_to_nearest_ceramic_atom": {"Cu–O": {"least_angstrom": 2.78, "mean_angstrom": 3.24, "film_atoms": 6, "film_atoms_near_the_least": 2, "near_means_within_angstrom": 0.35}, "Cu–Ga": {"least_angstrom": 3.21, "mean_angstrom": 3.95, "film_atoms": 6, "film_atoms_near_the_least": 2, "near_means_within_angstrom": 0.35}, "Cu–P": {"least_angstrom": 3.64, "mean_angstrom": 4.0, "film_atoms": 6, "film_atoms_near_the_least": 4, "near_means_within_angstrom": 0.35}, "Pd–O": {"least_angstrom": 2.24, "mean_angstrom": 2.57, "film_atoms": 6, "film_atoms_near_the_least": 4, "near_means_within_angstrom": 0.35}, "Pd–Ga": {"least_angstrom": 2.5, "mean_angstrom": 3.45, "film_atoms": 6, "film_atoms_near_the_least": 2, "near_means_within_angstrom": 0.35}, "Pd–P": {"least_angstrom": 3.29, "mean_angstrom": 3.65, "film_atoms": 6, "film_atoms_near_the_least": 2, "near_means_within_angstrom": 0.35}}, "in_the_top_angstrom_of_a_cell_of_the_bare_face": "5 O", "area_angstrom2": 67.1, "film_principal_strains": [-0.0463, -0.0569], "angle_as_laid_between_film_shortest_in_plane_bond_and_face_shortest_repeat_degrees": 0.0, "k_mesh": [5, 2, 1], "electron_barrier_with_HSE06_edges_eV": 2.82, "ceramic_HSE06_gap_on_its_mesh_eV": 6.73, "barrier_range_over_the_middle_atoms_eV": 0.64, "barrier_definition": "The bulk's HSE06 conduction edge, lined up on the electrostatic potential at the slab's middle atoms, less the slab's r²SCAN+rVV10 Fermi level. The range is the span of those atoms' line-ups. That span is between single sites of a thin, relaxed slab, and isn't the mean's error. In 173 test designs the innermost atoms alone moved the mean by at most about 0.25 eV.", "bulk_HSE06_and_r2SCAN_edges_seconds_on_16_CPUs": 39, "crystals": ["GaPO₄ is indexed in P3121, with a = 4.845 Å, c = 11.027 Å, as DFT relaxed it. It started from the Crystallography Open Database's entry 1518035, which PET-MAD relaxed first.", "CuPd is indexed in Pm-3m, with a = 2.966 Å, as DFT relaxed it. It started from the Crystallography Open Database's entry 9008813, which PET-MAD relaxed first."], "structure_relaxed_by_PET_MAD": {"cell_angstrom": [[4.845, 0.0, 0.0], [0.0, 13.857, 0.0], [0.0, 0.0, 28.657]], "elements": ["O", "O", "O", "O", "Ga", "P", "O", "O", "Ga", "P", "O", "O", "P", "Ga", "O", "O", "O", "O", "O", "O", "O", "O", "Ga", "P", "O", "O", "Ga", "P", "O", "O", "P", "Ga", "O", "O", "O", "O", "O", "O", "O", "O", "Ga", "P", "O", "O", "Ga", "P", "O", "O", "P", "Ga", "O", "O", "O", "O", "Pd", "Pd", "Pd", "Pd", "Pd", "Pd", "Cu", "Cu", "Cu", "Cu", "Cu", "Cu", "Pd", "Pd", "Pd", "Pd", "Pd", "Pd", "Cu", "Cu", "Cu", "Cu", "Cu", "Cu", "Pd", "Pd", "Pd", "Pd", "Pd", "Pd", "Cu", "Cu", "Cu", "Cu", "Cu", "Cu", "Pd", "Pd", "Pd", "Pd", "Pd", "Pd", "Cu", "Cu", "Cu", "Cu", "Cu", "Cu"], "positions_angstrom": [[3.423, 12.635, 5.5], [2.491, 5.379, 5.709], [3.351, 7.735, 6.13], [0.711, 1.066, 6.092], [3.597, 4.092, 6.609], [2.58, 11.627, 6.325], [2.189, 10.275, 5.687], [2.703, 2.506, 6.592], [4.74, 13.369, 6.599], [2.809, 6.449, 6.788], [3.576, 11.097, 7.419], [0.46, 3.511, 6.568], [1.225, 2.236, 6.932], [3.256, 9.304, 7.031], [1.346, 12.3, 6.93], [3.885, 5.675, 7.597], [1.622, 6.862, 7.692], [3.688, 13.845, 8.04], [1.105, 1.915, 8.437], [3.729, 8.66, 8.71], [0.649, 10.251, 9.437], [3.189, 3.619, 9.442], [1.326, 6.473, 9.5], [3.752, 13.405, 9.506], [3.016, 12.082, 9.761], [0.376, 4.962, 9.894], [2.193, 2.157, 9.899], [4.608, 9.086, 9.899], [0.376, 13.209, 9.904], [2.998, 6.074, 10.151], [3.764, 4.77, 10.3], [1.332, 11.707, 10.324], [3.155, 0.683, 10.356], [0.685, 7.943, 10.315], [3.692, 9.411, 11.098], [1.24, 2.493, 11.45], [3.72, 4.351, 11.811], [1.382, 11.236, 12.095], [3.071, 12.776, 13.155], [1.136, 6.14, 12.087], [3.658, 8.894, 12.846], [1.405, 1.979, 12.901], [0.563, 0.748, 13.184], [2.742, 7.406, 13.57], [0.305, 4.671, 12.893], [2.175, 11.556, 13.376], [2.867, 1.759, 13.245], [0.503, 8.362, 13.315], [1.263, 7.039, 13.343], [3.805, 0.356, 14.099], [0.904, 3.209, 13.774], [3.077, 10.335, 13.75], [1.192, 11.694, 14.534], [0.633, 6.008, 14.349], [4.835, 12.858, 16.051], [6.55, 24.465, 16.407], [3.358, 15.212, 16.355], [4.987, 19.86, 16.518], [6.435, 17.398, 16.238], [3.172, 22.036, 16.353], [5.775, 15.062, 16.782], [7.292, 12.944, 16.813], [4.026, 17.56, 16.81], [5.596, 22.227, 16.827], [7.402, 19.655, 16.831], [4.118, 24.375, 16.817], [6.616, 14.088, 18.994], [3.219, 11.686, 18.948], [4.824, 16.257, 18.921], [6.453, 20.911, 18.915], [3.38, 18.685, 18.992], [4.943, 23.337, 18.99], [4.199, 13.898, 18.438], [5.644, 11.831, 18.512], [7.249, 16.438, 18.514], [4.031, 21.048, 18.622], [5.797, 18.525, 18.584], [7.35, 23.213, 18.54], [4.918, 12.886, 21.06], [6.533, 24.433, 21.06], [3.303, 15.195, 21.06], [4.918, 19.814, 21.06], [6.533, 17.504, 21.06], [3.303, 22.123, 21.06], [5.726, 15.195, 21.06], [7.341, 12.885, 21.06], [4.111, 17.504, 21.06], [5.726, 22.123, 21.06], [7.341, 19.814, 21.06], [4.111, 24.433, 21.06], [6.533, 14.04, 23.157], [3.303, 11.731, 23.157], [4.918, 16.35, 23.157], [6.533, 20.969, 23.157], [3.303, 18.659, 23.157], [4.918, 23.278, 23.157], [4.111, 14.04, 23.157], [5.726, 11.731, 23.157], [7.341, 16.35, 23.157], [4.111, 20.969, 23.157], [5.726, 18.659, 23.157], [7.341, 23.278, 23.157]]}, "structure_relaxed_by_DFT": {"cell_angstrom": [[4.845, 0.0, 0.0], [0.0, 13.857, 0.0], [0.0, 0.0, 28.657]], "elements": ["O", "O", "O", "O", "Ga", "P", "O", "O", "Ga", "P", "O", "O", "P", "Ga", "O", "O", "O", "O", "O", "O", "O", "O", "Ga", "P", "O", "O", "Ga", "P", "O", "O", "P", "Ga", "O", "O", "O", "O", "O", "O", "O", "O", "Ga", "P", "O", "O", "Ga", "P", "O", "O", "P", "Ga", "O", "O", "O", "O", "Pd", "Pd", "Pd", "Pd", "Pd", "Pd", "Cu", "Cu", "Cu", "Cu", "Cu", "Cu", "Pd", "Pd", "Pd", "Pd", "Pd", "Pd", "Cu", "Cu", "Cu", "Cu", "Cu", "Cu", "Pd", "Pd", "Pd", "Pd", "Pd", "Pd", "Cu", "Cu", "Cu", "Cu", "Cu", "Cu", "Pd", "Pd", "Pd", "Pd", "Pd", "Pd", "Cu", "Cu", "Cu", "Cu", "Cu", "Cu"], "positions_angstrom": [[3.423, 12.635, 5.5], [2.491, 5.379, 5.709], [3.351, 7.735, 6.13], [0.711, 1.066, 6.092], [3.597, 4.092, 6.609], [2.58, 11.627, 6.325], [2.189, 10.275, 5.687], [2.703, 2.506, 6.592], [4.74, 13.369, 6.599], [2.809, 6.449, 6.788], [3.576, 11.097, 7.419], [0.46, 3.511, 6.568], [1.225, 2.236, 6.932], [3.256, 9.304, 7.031], [1.346, 12.3, 6.93], [3.885, 5.675, 7.597], [1.622, 6.862, 7.692], [3.688, 13.845, 8.04], [1.105, 1.915, 8.437], [3.729, 8.66, 8.71], [0.649, 10.251, 9.437], [3.189, 3.619, 9.442], [1.326, 6.473, 9.5], [3.752, 13.405, 9.506], [3.016, 12.082, 9.761], [0.376, 4.962, 9.894], [2.193, 2.157, 9.899], [4.608, 9.086, 9.899], [0.376, 13.209, 9.904], [3.004, 6.078, 10.128], [3.763, 4.771, 10.305], [1.33, 11.706, 10.342], [3.159, 0.688, 10.343], [0.696, 7.947, 10.298], [3.69, 9.4, 11.09], [1.231, 2.481, 11.429], [3.715, 4.366, 11.81], [1.375, 11.205, 12.088], [3.067, 12.784, 13.067], [1.161, 6.131, 12.053], [3.666, 8.91, 12.858], [1.391, 1.964, 12.888], [0.541, 0.741, 13.16], [2.749, 7.409, 13.539], [0.304, 4.684, 12.898], [2.182, 11.569, 13.359], [2.851, 1.745, 13.234], [0.523, 8.367, 13.251], [1.272, 7.041, 13.301], [3.787, 0.327, 14.109], [0.893, 3.204, 13.745], [3.102, 10.362, 13.738], [1.218, 11.736, 14.516], [0.63, 6.024, 14.309], [4.772, 12.796, 16.013], [6.504, 24.447, 16.456], [3.341, 15.209, 16.35], [4.919, 19.85, 16.507], [6.325, 17.338, 16.204], [3.042, 21.979, 16.355], [5.754, 14.986, 16.7], [7.24, 12.942, 16.721], [3.926, 17.569, 16.717], [5.472, 22.224, 16.734], [7.333, 19.581, 16.725], [4.07, 24.312, 16.726], [6.662, 14.125, 18.907], [3.192, 11.671, 18.844], [4.79, 16.245, 18.804], [6.429, 20.896, 18.799], [3.413, 18.728, 18.906], [4.998, 23.377, 18.908], [4.228, 13.866, 18.391], [5.622, 11.874, 18.509], [7.219, 16.488, 18.482], [4.014, 21.098, 18.614], [5.814, 18.506, 18.546], [7.395, 23.172, 18.563], [4.936, 12.907, 20.974], [6.551, 24.454, 20.974], [3.321, 15.216, 20.974], [4.936, 19.835, 20.974], [6.551, 17.526, 20.974], [3.321, 22.145, 20.974], [5.744, 15.216, 20.974], [7.359, 12.907, 20.974], [4.129, 17.526, 20.974], [5.744, 22.144, 20.974], [7.359, 19.835, 20.974], [4.129, 24.454, 20.974], [6.551, 14.061, 23.071], [3.321, 11.752, 23.071], [4.936, 16.371, 23.071], [6.551, 20.99, 23.071], [3.321, 18.68, 23.071], [4.936, 23.299, 23.071], [4.129, 14.061, 23.071], [5.744, 11.752, 23.071], [7.359, 16.371, 23.071], [4.129, 20.99, 23.071], [5.744, 18.68, 23.071], [7.359, 23.299, 23.071]]}, "run_times": ["search of a film's placings with PET-MAD (102 atoms): 132 s on 16 vCPUs (AMD EPYC).", "r²SCAN+rVV10 relaxation of a slab, 6 runs (48 to 102 atoms): 56 to 659 s each on 16 vCPUs (AMD EPYC, Intel Xeon).", "r²SCAN+rVV10 levels of a slab (102 atoms): 84 s on 16 vCPUs (Intel Xeon)."]}